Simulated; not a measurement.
{"step": "Co(EtCp)2* → Co(EtCp)* + (EtCp)*", "covered_by": "(EtCp)*, 3 in the cell, or 2.0 a nm²", "abbreviations": {"EtCp": "ethylcyclopentadienyl, C7H9"}, "face": "CoSi₂(111)", "about": "Part of a network of reactions for the thermal atomic layer deposition of CoSi2 on itself. The slab was cut from the crystal at rev-vdW-DF2's lattice (a = 5.349 Å), and is 10.7 Å thick, with its lowest 50% of atoms held and Si outermost. In rev-vdW-DF2 it had the lowest surface energy of 18 endings of 9 low-index faces that aren't polar, each in its smallest cell, at chemical potentials midway between those of the film's equilibria with its two neighbouring solids. In rev-vdW-DF2's tests of this slab with Cl, CO and an adatom, a finer k-mesh than the energies' moved an energy of adsorption by up to 0.02 eV (1.6%), a wider cell (where the site was the same) by 0.01 eV (1.2%), and more held layers by 0.09 eV (7.5%), where the percentages are of those energies' mean size.", "method": "Plane-wave PAW DFT in our DFT code. rev-vdW-DF2 made the structures and vibrations, from starts that learned potentials proposed, and r²SCAN+rVV10, optB88-vdW and RPBE are single points on those structures. optB88-vdW is close kin to rev-vdW-DF2, so their agreement shows little. RPBE has no dispersion, so it binds large fragments too weakly, to the slab and to each other. A star marks what is adsorbed. Energies are electronic, with no zero-point energy unless they say so. PET-MAD ran with D3 dispersion. The slab is Co48Si96, with its lowest 72 atoms held, in a cell of 1.49 nm² by 30 Å, with a dipole correction. Its k-mesh is 2×2 shifted for structures and 3×3 shifted for energies, which are extrapolated from a Gaussian smearing of 0.2 eV. Each energy had a search for lower electronic states. rev-vdW-DF2's also tested for a magnet, and the other methods have spin only where it found one. In a bond or a structure the slab's atoms are marked (s) and the layer's (l), and z is from the slab's highest atom under the layer alone. Atoms count as bonded within 1.22 times the sum of their covalent radii plus 0.1 Å, and hollows of different stacking aren't told apart. Wavenumbers are with the slab held still, so by the reduced mass the stretch of a bond to one of its atoms is too low, by up to about half where that atom is much the lighter. The layer is held still too, so the stretch of a heavy atom's bond to one of its light atoms can be several times too low. The layer's copies are spectators, and whatever the equation names is added to them. Every structure has that same count, which stay whole on the slab but are arranged anew, and its energy is taken against the layer alone, as its own search arranged it, which needn't be the lowest way. What is added can squeeze the spectators into the rest of a small cell, which can cost more than on a wide face at this coverage. Only a metal atom that is added, bare or in a complex, may bond to spectators, and not if one of its ligands is their like. Any other bond to one counts as another species, and so as another step. Whether such a layer would form, or last at a process's temperature, isn't tested here. Each reactant and product is at its lowest found, in a cell of its own with the whole layer. But Co(EtCp)2* was sought by landing the free molecule, so a lower form may lie behind a barrier. A path may pass through such a form, and the values still count from the given one.", "the_layer_alone_in_rev-vdW-DF2": {"copies_by_their_bonds": {"C to 1 Co and 1 Si (×2); C to 1 Si": 3}}, "search": "The learned potential PET-MAD began 32 scans, tried tops in 112 further arrangements of the spectators, and refined the lowest. DFT tried 2 of its lowest paths, and a lower one may exist. Moves between sites, of the spectators too, are taken to be faster than the step.", "known_errors": ["Against 15 barriers of small molecules on Ru, Rh, Ir and NiAl, derived from measurements (three are those of functionals that match molecular beams, one of them RPBE), the mean absolute error was 0.41 eV (46% of the mean size) in rev-vdW-DF2, 0.50 (55%) in r²SCAN+rVV10, 0.35 (39%) in optB88-vdW and 0.16 (18%) in RPBE. On average rev-vdW-DF2 put the 7 from the gas 0.56 eV (77%) too low, the 5 splittings on the surface 0.29 eV (31%) too low and the 3 recombinations 0.28 eV (22%) too high. In rev-vdW-DF2, 29 differences between them of over 0.2 eV (0.87 on average) were 58% off, and 86% had the right sign. So rev-vdW-DF2 missed our pass mark (0.2 eV and 25%, with differences under 50% off and 85% right in sign). RPBE met it. Trends between faces are barely tested. No measured case had a halogen, a precursor or a large ligand, or was on Mo or a silicide.", "In all 26 whole reactions that were checked against tabulated enthalpies (of metal halides, carbonyls and RuO₄), all four methods put the way from the gaseous precursor to the film too far uphill, by a mean 1.6 to 1.9 eV a molecule (47% to 57% of the mean size). Their spread doesn't show this error, and how it's shared among the steps is unknown.", "That check is of clean faces. Among spectators only two values were checked, water's binding among O on Ru and CO's barrier to burning among O on Rh (with 0.44 of a layer, against the measured 0.5), and the mean absolute error was 0.18 eV (20% of the mean size) in rev-vdW-DF2, 0.33 (37%) in r²SCAN+rVV10, 0.18 (21%) in optB88-vdW and 0.27 (30%) in RPBE. These are too few for a pass.", "A lower arrangement may exist. A fragment that is no step's reactant has seldom had such a start.", "It found one for 1 of the 2 that had none.", "In 14 random cases with no spin in the narrower cells, VASP's r²SCAN+rVV10 gave the saddles' heights over their two ends within 0.008 eV of this program's on average (1.0% of their mean size), and 0.04 eV at worst."], "outcome": "On the lowest proposed path DFT couldn't converge this step's saddle, so the barrier is only an estimate, which may be too high or too low. The top is no stationary point: DFT relaxed it with its reacting coordinates held where PET-MAD's path was highest, and with springs on any other bond within the adsorbate that was about to part. Its distances from the slab were held too, as a first relaxation slid away from that point or was otherwise unsound. ", "top_above_the_reactants_eV": {"clean": {"rev-vdW-DF2": 2.12, "r²SCAN+rVV10": 2.06, "optB88-vdW": 2.04, "RPBE": 2.23}}, "top_above_the_free_molecule_eV": {"clean": {"rev-vdW-DF2": 0.28, "r²SCAN+rVV10": 0.1, "optB88-vdW": 0.09, "RPBE": 1.66}}, "in_rev-vdW-DF2": {"apart": {"Co(EtCp)2*": "it lies clear of the slab"}, "at_the_top": {"bonds_to_the_slab_Å": {"C28–Si(s)": [2.15], "C28–Co(s)": [2.21], "C30–Co(s)": [2.01], "C32–Si(s)": [1.97]}, "own_bonds_Å": {"C2–C6": 1.53, "Co1–C9": 2.06, "C6–C9": 1.5, "Co1–C10": 2.07, "C9–C10": 1.44, "Co1–C12": 2.06, "C10–C12": 1.42, "Co1–C14": 2.04, "C12–C14": 1.44, "Co1–C16": 2.05, "C9–C16": 1.44, "C14–C16": 1.43, "C18–C22": 1.53, "C22–C25": 1.49, "C25–C26": 1.36, "Co1–C28": 2.07, "C26–C28": 1.48, "Co1–H29": 1.79, "C28–H29": 1.16, "Co1–C30": 2.17, "C28–C30": 1.51, "C25–C32": 1.49, "C30–C32": 1.51}, "bader_charge_e": -0.96, "bader_charges_e": {"Co1": 0.62, "C2": 0.03, "C6": 0.07, "C9": -0.1, "C10": -0.13, "C12": -0.11, "C14": -0.13, "C16": -0.12, "C18": 0.03, "C22": 0.06, "C25": -0.01, "C26": -0.07, "C28": -0.49, "C30": -0.29, "C32": -0.51}, "work_function_eV": {"the_layer_alone": 3.88, "with_it": 3.68}, "moment_of_the_cell_μB": 1.44, "wavenumbers_cm-1": "103i 48 56 60 74 95 95 101 108 120 147 162 182 191 222 249 268 289 322 361 380 398 419 427 489 560 574 586 606 611 642 682 756 759 762 769 779 793 804 813 840 853 859 885 930 944 955 967 991 1006 1025 1028 1041 1045 1058 1061 1066 1127 1159 1178 1184 1214 1216 1230 1243 1288 1303 1315 1326 1343 1357 1362 1384 1415 1423 1440 1444 1447 1450 1460 1551 2395 2665 2899 2919 2940 2941 2946 2975 2992 2999 3008 3017 3039 3086 3117 3132 3152 3163", "to_the_nearest_spectators_Å": ["H23–H(l) 1.92", "H8–H(l) 2.20", "H11–C(l) 2.35"], "structure_Å": "Co1 0.00 0.00 3.05; C2 -2.74 -1.67 5.30; H3 -3.08 -0.88 4.61; H4 -3.53 -2.42 5.39; H5 -2.60 -1.20 6.29; C6 -1.44 -2.30 4.80; H7 -1.11 -3.07 5.52; H8 -1.63 -2.84 3.86; C9 -0.31 -1.34 4.59; C10 0.92 -1.65 3.89; H11 1.14 -2.60 3.41; C12 1.77 -0.52 3.96; H13 2.76 -0.44 3.52; C14 1.10 0.51 4.69; H15 1.49 1.51 4.91; C16 -0.18 0.00 5.09; H17 -0.94 0.55 5.65; C18 -4.06 1.89 4.62; H19 -4.54 0.96 4.29; H20 -3.27 1.63 5.34; H21 -4.82 2.48 5.15; C22 -3.48 2.68 3.44; H23 -4.28 3.03 2.77; H24 -2.98 3.59 3.82; C25 -2.50 1.90 2.64; C26 -1.21 2.27 2.42; H27 -0.75 3.20 2.77; C28 -0.51 1.31 1.53; H29 0.60 1.06 1.73; C30 -1.47 0.14 1.45; H31 -1.16 -0.90 1.75; C32 -2.81 0.62 1.95; H33 -3.39 -0.11 2.53; Co(s) -1.11 0.59 -0.47; Si(s) 0.07 2.55 -0.12; Si(s) -3.42 0.67 0.07; H(l) -6.06 2.31 2.56; H(l) -2.82 -3.94 2.36; C(l) 1.46 -4.26 1.77"}}, "notes": ["On the clean face, the saddle's mode hardly changes the reacting Co–C distance, so it's mainly another motion, such as a turn, a slide or an approach to the slab.", "In RPBE the reactant lies above the free molecule at this structure, so barriers and rates from that state mean little there."], "doubts": ["Some of these results are doubtful; see the notes after them."], "notes_on_the_results": {"doubts": ["Co(EtCp)2* on the clean face has no bond to the surface, but a Bader charge of +0.62 e in rev-vdW-DF2. The energy of such a transfer of charge depends on the cell's area, and these functionals tend to overstate it."]}, "run_times": ["a search for a fragment's layers with the learned potential PET-MAD (272 atoms): 11,290 s on 16 vCPUs (AMD EPYC).", "anneals by molecular dynamics, and relaxations with a learned potential, and not DFT (192 atoms): 61 s on one shared H100.", "relaxations with a learned potential, and not DFT (192 atoms): 2 s on one shared H100.", "rev-vdW-DF2 relaxation of a slab in our DFT code, 5 runs (192 atoms): 403 to 873 s each on 16 vCPUs (AMD EPYC, Intel Xeon).", "rev-vdW-DF2 single point on a slab in our DFT code, with a search for lower electronic states, 3 runs (192 atoms): 75 to 1,330 s each on 16 vCPUs (AMD EPYC, Intel Xeon).", "a search for a fragment's poses with the learned potential PET-MAD (177 atoms): 1,733 s on 16 vCPUs (AMD EPYC).", "a search for a step's saddles with the learned potential PET-MAD, 2 runs (177 to 225 atoms): 5,337 to 9,839 s each on 16 vCPUs (AMD EPYC).", "a search for a fragment's poses among spectators with the learned potential PET-MAD (225 atoms): 988 s on 16 vCPUs (AMD EPYC).", "rev-vdW-DF2 search for a saddle and its ends in our DFT code, with the learned potential PET-MAD choosing the steps, 2 runs (225 atoms): 10,459 to 37,951 s each on 16 vCPUs (AMD EPYC, Intel Xeon).", "r²SCAN+rVV10 single point on a slab in our DFT code, with a search for lower electronic states (192 atoms): 504 s on 16 vCPUs (Intel Xeon).", "optB88-vdW single point on a slab in our DFT code, with a search for lower electronic states (192 atoms): 83 s on 16 vCPUs (AMD EPYC).", "RPBE single point on a slab in our DFT code, with a search for lower electronic states (192 atoms): 103 s on 16 vCPUs (AMD EPYC).", "rev-vdW-DF2 relaxation of a held top in our DFT code, with the learned potential PET-MAD choosing the steps (225 atoms): 393 s on 16 vCPUs (AMD EPYC).", "rev-vdW-DF2 single point on a slab in our DFT code, with a search for lower electronic states (225 atoms): 349 s on 32 vCPUs (AMD EPYC).", "r²SCAN+rVV10 single point on a slab in our DFT code, with a search for lower electronic states (225 atoms): 1,704 s on 32 vCPUs (AMD EPYC).", "optB88-vdW single point on a slab in our DFT code, with a search for lower electronic states (225 atoms): 348 s on 32 vCPUs (AMD EPYC).", "RPBE single point on a slab in our DFT code, with a search for lower electronic states (225 atoms): 267 s on 32 vCPUs (AMD EPYC).", "rev-vdW-DF2 force constants of an adsorbate by finite differences in our DFT code, 6 runs (225 atoms): 1,641 to 7,583 s each on 16 vCPUs (AMD EPYC, Intel Xeon)."]}